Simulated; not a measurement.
{"step": "CH3NCH2* → CH3N* + CH2*", "face": "θ-CuAl₂(101)", "about": "Part of a network of reactions for the thermal atomic layer deposition of CuAl2 on itself. The slab was cut from the crystal at rev-vdW-DF2's lattice (a = 6.044, c = 4.870 Å), and is 6.3 Å thick, with its lowest 42% of atoms held and Al and Cu outermost. In rev-vdW-DF2 its surface energy is 20% above that of the lowest face that was tried, (001), at chemical potentials midway between those of the film's equilibria with its two neighbouring solids. In rev-vdW-DF2's tests of this slab with Cl, CO and an adatom, a finer k-mesh than the energies' moved an energy of adsorption by up to 0.03 eV (2.5%), a wider cell (where the site was the same) by 0.01 eV (1.1%), and more held layers by 0.11 eV (10.4%), where the percentages are of those energies' mean size. By rev-vdW-DF2's static energies this ending would take up more Al even at the film's Al-poor limit, so a lone fragment here binds to a face that would probably be partly covered. The film is taken to be this form of the crystal, though it may grow in another, or be amorphous.", "method": "Plane-wave PAW DFT in our DFT code. rev-vdW-DF2 made the structures and vibrations, from starts that learned potentials proposed, and r²SCAN+rVV10, optB88-vdW and RPBE are single points on those structures. optB88-vdW is close kin to rev-vdW-DF2, so their agreement shows little, and RPBE has no dispersion, so it binds large fragments too weakly. A star marks what is adsorbed. Each fragment is alone in its cell on a clean face, where a film that grows is crowded and rough. Energies are electronic, with no zero-point energy unless they say so. The slab is Al48Cu24, with its lowest 30 atoms held, in a cell of 1.41 nm² by 22.5 Å, with a dipole correction. Its k-mesh is 2×2 shifted for structures and 3×3 shifted for energies, which are extrapolated from a Gaussian smearing of 0.2 eV. Each energy had a search for lower electronic states. rev-vdW-DF2's also tested for a magnet, and the other methods have spin only where it found one. Wavenumbers are with the slab held still, so by the reduced mass the stretch of a bond to one of its atoms is too low, by up to about half where that atom is much the lighter. Reactants and products are each at their lowest found, and apart, from runs that aren't among those timed here. Free molecules and solids were relaxed in rev-vdW-DF2 too, in cells and meshes of their own, and each method has one cutoff for them and the slab. Atoms count as bonded within 1.22 times the sum of their covalent radii plus 0.1 Å, and hollows of different stacking aren't told apart.", "search": "The learned potential PET-MAD began 18 scans and 40 guesses with the bonds half made, and refined the lowest, which it also tried at 24 other places. Another learned potential climbed from 32 copies of the lowest tops. DFT tried 2 of the lowest paths, and a lower one may exist. Moves between sites and conformers are taken to be faster than the step. One calculator jumped between all these structures, which is the likely cause of any warning on its trajectory's energy.", "known_errors": ["Against 15 barriers of small molecules on Ru, Rh, Ir and NiAl, derived from measurements (three are those of functionals that match molecular beams, one of them RPBE), the mean absolute error was 0.41 eV (46% of the mean size) in rev-vdW-DF2, 0.50 (55%) in r²SCAN+rVV10, 0.35 (39%) in optB88-vdW and 0.16 (18%) in RPBE. On average rev-vdW-DF2 put the 7 from the gas 0.56 eV (77%) too low, the 5 splittings on the surface 0.29 eV (31%) too low and the 3 recombinations 0.28 eV (22%) too high. In rev-vdW-DF2, 29 differences between them of over 0.2 eV (0.87 on average) were 58% off, and 86% had the right sign. So rev-vdW-DF2 missed our pass mark (0.2 eV and 25%, with differences under 50% off and 85% right in sign). RPBE met it. Trends between faces are barely tested. No measured case had a halogen, a precursor or a large ligand, or was on Mo or a silicide.", "A random 162 steps were searched again on PET-MAD alone, about three times as hard and from another seed. In rev-vdW-DF2 its top was over 0.1 eV lower (about 14% of a typical barrier) in 24, and that much higher in 11. Only 10 of the lower ones were converged saddles that lead to the products, and those were at most 0.5 eV lower.", "As a test of the program alone, VASP made r²SCAN+rVV10 single points on the same structures for 1099 steps of smaller fragments without spin. Its barriers differed from our DFT code's by a mean 0.004 eV (0.6% of their mean size), and by at most 0.03."], "outcome": "The top is a saddle that was converged on DFT's forces, with a negative curvature along its mode. DFT relaxations from its two sides gave the structures before and after it. Those could stop at 0.05 eV/Å, so either may be a shelf and no true minimum.", "top_above_the_reactants_eV": {"rev-vdW-DF2": 1.49, "r²SCAN+rVV10": 1.51, "optB88-vdW": 1.5, "RPBE": 1.49, "range": "0.02 eV, 1% of their mean size (0.02 eV without RPBE)"}, "top_above_the_free_molecule_eV": {"rev-vdW-DF2": -0.09, "r²SCAN+rVV10": -0.27, "optB88-vdW": -0.15, "RPBE": 0.8, "range": "1.07 eV, 327% of their mean size (0.18 eV without RPBE)", "signs": "differ, but only by RPBE's"}, "reaction_energy_eV": {"rev-vdW-DF2": -0.2, "r²SCAN+rVV10": -0.24, "optB88-vdW": -0.24, "RPBE": -0.28, "range": "0.08 eV, 33% of their mean size (0.04 eV without RPBE)", "signs": "agree"}, "rates": {"about": "By transition-state theory, at kT/h over the highest in free energy of the top and the two sides, with no tunnelling, diffusion or count of equivalent paths. Where two fragments meet, a constant is per site, and is to be multiplied by both coverages. The adsorbate's atoms vibrate harmonically on a rigid slab, with imaginary modes and those under 50 cm⁻¹ raised to that, which understates the entropy of what is loosely bound.", "°C": [200, 300, 400], "forward": {"rev-vdW-DF2_zero_point_change_to_the_top_eV": -0.1, "rev-vdW-DF2_prefactor_over_the_top_at_300_°C_per_s": "2.2e+13", "log10_rate_constant_per_s": {"rev-vdW-DF2": [-1.6, 1.1, 3.0], "r²SCAN+rVV10": [-1.8, 0.9, 2.8], "optB88-vdW": [-1.7, 1.0, 2.9], "RPBE": [-1.6, 1.1, 3.0], "range": [0.2, 0.2, 0.2], "range_without_RPBE": [0.2, 0.2, 0.2]}}, "backward": {"rev-vdW-DF2_zero_point_change_to_the_top_eV": 0.0, "rev-vdW-DF2_prefactor_over_the_top_at_300_°C_per_s": "7.5e+12", "log10_rate_constant_per_s": {"rev-vdW-DF2": [-5.2, -2.0, 0.2], "r²SCAN+rVV10": [-5.9, -2.6, -0.3], "optB88-vdW": [-5.7, -2.5, -0.2], "RPBE": [-6.0, -2.7, -0.4], "range": [0.8, 0.7, 0.6], "range_without_RPBE": [0.7, 0.6, 0.5]}}, "from_the_gas": {"about": "Of an ideal gas that is trapped at every collision, and then either leaves or takes this step, on 15 sites a nm².", "collisions_per_site_and_s_at_10_Pa": [12000.0, 11000.0, 10000.0], "log10_chance_per_collision": {"rev-vdW-DF2": [-3.5, -3.6, -3.6], "r²SCAN+rVV10": [-1.6, -2.0, -2.3], "optB88-vdW": [-2.9, -3.1, -3.2], "RPBE": [-13.0, -11.4, -10.3], "range": [11.4, 9.4, 8.0], "range_without_RPBE": [1.9, 1.6, 1.3]}}}, "in_rev-vdW-DF2": {"apart": {"CH3NCH2*": "C to 1 Al; N to 1 Al and 1 Cu", "CH2*": "C to 2 Al and 1 Cu", "CH3N*": "N to 2 Al and 1 Cu"}, "along_the_path": {"before": {"eV_against_the_top_on_the_structures_mesh": -1.22, "parting_C1–N4_Å": 1.5, "bonded": "C to 1 Cu; N to 2 Al"}, "top": {"eV_against_the_top_on_the_structures_mesh": 0.0, "parting_C1–N4_Å": 2.03, "bonded": "C to 1 Al and 1 Cu; N to 2 Al"}, "after": {"eV_against_the_top_on_the_structures_mesh": -1.42, "parting_C1–N4_Å": 3.28, "bonded": "C to 2 Al and 1 Cu; N to 2 Al and 1 Cu"}}, "at_the_top": {"bonds_to_the_slab_Å": {"C1–Al(s)": [2.09], "C1–Cu(s)": [2.09], "N4–Al(s)": [1.97, 2.0]}, "own_bonds_Å": {"C1–H2": 1.1, "C1–H3": 1.1, "N4–C5": 1.48, "C5–H6": 1.1, "C5–H7": 1.1, "C5–H8": 1.1}, "bader_charge_e": -1.72, "bader_charges_e": {"C1": -0.66, "H2": 0.03, "H3": 0.05, "N4": -1.47, "C5": 0.3, "H6": 0.02, "H7": 0.01, "H8": 0.01}, "work_function_eV": {"clean": 4.6, "with_it": 4.21}, "d_band_centre_of_the_bonded_atoms_when_clean_eV": -3.3, "largest_move_of_a_slab_atom_Å": 0.44, "wavenumbers_cm-1": "462i 109 160 172 197 241 328 413 491 584 869 956 971 1084 1100 1318 1382 1423 1433 2903 2938 2970 2975 3036", "structure_Å": "C1 0.00 0.00 1.22; H2 1.00 0.34 1.51; H3 -0.60 -0.22 2.11; N4 -0.55 1.93 0.98; C5 -0.36 2.43 2.36; H6 -0.47 3.52 2.37; H7 0.65 2.19 2.73; H8 -1.10 2.00 3.06; Cu(s) -1.25 0.16 -0.45; Al(s) 0.41 -1.62 -0.04; Al(s) 0.75 2.12 -0.47; Al(s) -2.12 2.65 -0.02"}}, "notes": ["No barrier was sought between the gas and its adsorbed state."], "run_times": ["a search for a fragment's poses with the learned potential PET-MAD (80 atoms): 335 s on 16 vCPUs (Intel Xeon).", "a search for a step's saddles with the learned potential PET-MAD (80 atoms): 1,105 s on 16 vCPUs (Intel Xeon).", "rev-vdW-DF2 search for a saddle and its ends in our DFT code, with the learned potential PET-MAD choosing the steps (80 atoms): 467 s on 16 vCPUs (AMD EPYC).", "rev-vdW-DF2 relaxation of a slab in our DFT code (72 atoms): 53 s on 16 vCPUs (Intel Xeon).", "rev-vdW-DF2 single point on a slab in our DFT code, with a search for lower electronic states, 3 runs (72 to 80 atoms): 18 to 276 s each on 16 vCPUs (AMD EPYC, Intel Xeon).", "r²SCAN+rVV10 single point on a slab in our DFT code, with a search for lower electronic states, 2 runs (72 to 80 atoms): 152 to 155 s each on 16 vCPUs (Intel Xeon).", "optB88-vdW single point on a slab in our DFT code, with a search for lower electronic states, 2 runs (72 to 80 atoms): 28 to 59 s each on 16 vCPUs (AMD EPYC, Intel Xeon).", "RPBE single point on a slab in our DFT code, with a search for lower electronic states, 2 runs (72 to 80 atoms): 21 to 39 s each on 16 vCPUs (AMD EPYC, Intel Xeon).", "searches for saddles and their ends with a learned potential, and not DFT (80 atoms): 18 s on one shared H100.", "rev-vdW-DF2 force constants of an adsorbate by finite differences in our DFT code, 2 runs (80 atoms): 340 to 1,029 s each on 16 vCPUs (Intel Xeon)."]}